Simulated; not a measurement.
{"series": "A free film of a compound in the phase polar orthorhombic (Pca2₁) with (101) faces, 8 layers of cations thick, at +3% biaxial strain, bare", "what_changes": "the compound", "about": "These values are gathered from the members' own records, and the series may have further members that aren't given here. A pair of members is compared in the methods that have both. The methods disagree on it if two put it in opposite orders, each by more than any stated margin, and it's otherwise too close to tell if one is within that margin. Signs are counted likewise. A percentage is null where the mean size is within the margin. Agreement between methods doesn't show that they're right.", "quantities": [{"quantity": "the film's energy over the compound's usual crystal, in meV per cation", "methods_and_checks": ["Single points, in VASP unless another code is named, on r²SCAN+rVV10 structures that the learned potential PET-MAD searched, at 0 K with static nuclei. One-shot HSE06 is HSE06's energy and levels on r²SCAN+rVV10's orbitals, without self-consistency. r²SCAN+rVV10's bare surface energies, as means over Wulff shapes, against 17 measured on oxides, nearly all by calorimetry on powders: 28% off on average (our mark is 25%), and 7 are too large in size; the changes between them are 79% off (mark 50%), and 37 of 49 go the right way. This missed our marks. The measurements disagree too: monoclinic ZrO2 has 3.45 J/m² by its heat of solution (Radha et al., 2009), and 1.93 by that of adsorbing water (Drazin and Castro, 2015). r²SCAN+rVV10's shifts of the outer atoms, against 18 from diffraction on TiO2, Al2O3, MgO and ZnO: 64% off on average (our mark is 40%), and 12 are too large in size; 16 of 18 have the right sign. This missed our marks. A search with twice the effort, from another seed, found a lower form, by over 0.02 J/m², in 0 of 40 bare films that keep their phase. The largest gain was 0.00 J/m², or 0% of their mean surface energy. The records give the forms so found, but a film with no such start may have missed as much."], "members": [{"member": "HfO2", "note": "A film that we count as having left this phase is 0.20 J/m² lower in r²SCAN+rVV10. Its faces have over 11 μC/cm² of uncancelled charge. Any faces with which it leaves its phase are passed over, so its faces needn't be those that it has at other thicknesses.", "r²SCAN+rVV10": 757.7, "r²SCAN": 688.0, "PBEsol": 650.0, "LDA": 727.0, "one-shot HSE06": 649.4, "HSE06": 647.7}, {"member": "ZrO2", "note": "A film that we count as having left this phase is 0.12 J/m² lower in r²SCAN+rVV10. Its faces have over 11 μC/cm² of uncancelled charge. Any faces with which it leaves its phase are passed over, so its faces needn't be those that it has at other thicknesses. It may be partway to the tetragonal (P4₂/nmc) phase, whose crystal, turned and evenly strained, fits its middle better than its own does: the atoms are a root-mean-square 0.27 Å off, against 0.38.", "r²SCAN+rVV10": 672.7, "r²SCAN": 608.7, "PBEsol": 584.7, "LDA": 658.9, "one-shot HSE06": 589.0, "HSE06": 588.3}, {"member": "Hf0.5Zr0.5O2", "note": "A film that we count as having left this phase is 0.12 J/m² lower in r²SCAN+rVV10. Its faces have over 11 μC/cm² of uncancelled charge. Any faces with which it leaves its phase are passed over, so its faces needn't be those that it has at other thicknesses. It may be partway to the tetragonal (P4₂/nmc) phase, whose crystal, turned and evenly strained, fits its middle better than its own does: the atoms are a root-mean-square 0.30 Å off, against 0.33.", "r²SCAN+rVV10": 707.7, "r²SCAN": 640.6, "PBEsol": 610.9, "LDA": 685.3, "one-shot HSE06": 611.8, "HSE06": 610.2}], "agreement": {"margin": 3.0, "all methods": {"on_each_member's_sign": {"agree": 3, "disagree": 0}, "on_each_pair's_order": {"agree": 3, "disagree": 0}}, "r²SCAN against r²SCAN+rVV10": {"on_each_member's_sign": {"agree": 3, "disagree": 0}, "on_each_pair's_order": {"agree": 3, "disagree": 0}, "mean_difference": -66.9, "mean_absolute_difference_as_percent_of_the_mean_size": 9.4, "mean_absolute_difference_in_changes_between_members_as_percent_of_their_mean_size": 6.7}, "PBEsol against r²SCAN+rVV10": {"on_each_member's_sign": {"agree": 3, "disagree": 0}, "on_each_pair's_order": {"agree": 3, "disagree": 0}, "mean_difference": -97.5, "mean_absolute_difference_as_percent_of_the_mean_size": 13.7, "mean_absolute_difference_in_changes_between_members_as_percent_of_their_mean_size": 23.2}, "LDA against r²SCAN+rVV10": {"on_each_member's_sign": {"agree": 3, "disagree": 0}, "on_each_pair's_order": {"agree": 3, "disagree": 0}, "mean_difference": -22.3, "mean_absolute_difference_as_percent_of_the_mean_size": 3.1, "mean_absolute_difference_in_changes_between_members_as_percent_of_their_mean_size": 19.9}, "one-shot HSE06 against r²SCAN+rVV10": {"on_each_member's_sign": {"agree": 3, "disagree": 0}, "on_each_pair's_order": {"agree": 3, "disagree": 0}, "mean_difference": -96.0, "mean_absolute_difference_as_percent_of_the_mean_size": 13.5, "mean_absolute_difference_in_changes_between_members_as_percent_of_their_mean_size": 28.9}, "HSE06 against r²SCAN+rVV10": {"on_each_member's_sign": {"agree": 3, "disagree": 0}, "on_each_pair's_order": {"agree": 3, "disagree": 0}, "mean_difference": -97.3, "mean_absolute_difference_as_percent_of_the_mean_size": 13.7, "mean_absolute_difference_in_changes_between_members_as_percent_of_their_mean_size": 30.1}}}, {"quantity": "the film's gap, in eV", "methods_and_checks": ["Single points, in VASP unless another code is named, on r²SCAN+rVV10 structures that the learned potential PET-MAD searched, at 0 K with static nuclei. One-shot HSE06 is HSE06's energy and levels on r²SCAN+rVV10's orbitals, without self-consistency. The crystals' ionisation energies in HSE06, one-shot or self-consistent, against 9 from photoemission on oxides and GaN: 7% off on average (our mark is 10%), and 3 are too large in size; the changes between them are 71% off (mark 50%), and 24 of 27 go the right way. This missed our marks. A search with twice the effort, from another seed, found a lower form, by over 0.02 J/m², in 0 of 40 bare films that keep their phase. The largest gain was 0.00 J/m², or 0% of their mean surface energy. The records give the forms so found, but a film with no such start may have missed as much. One-shot gaps are wider than self-consistent ones by 10% in TiO2, 32% in CeO2, and within 5% of them in our other compounds that had both."], "members": [{"member": "HfO2", "note": "A film that we count as having left this phase is 0.20 J/m² lower in r²SCAN+rVV10. Its faces have over 11 μC/cm² of uncancelled charge. Any faces with which it leaves its phase are passed over, so its faces needn't be those that it has at other thicknesses.", "r²SCAN+rVV10": 3.27, "one-shot HSE06": 4.24, "HSE06": 4.05}, {"member": "ZrO2", "note": "A film that we count as having left this phase is 0.12 J/m² lower in r²SCAN+rVV10. Its faces have over 11 μC/cm² of uncancelled charge. Any faces with which it leaves its phase are passed over, so its faces needn't be those that it has at other thicknesses. It may be partway to the tetragonal (P4₂/nmc) phase, whose crystal, turned and evenly strained, fits its middle better than its own does: the atoms are a root-mean-square 0.27 Å off, against 0.38.", "r²SCAN+rVV10": 3.53, "one-shot HSE06": 4.71, "HSE06": 4.52}, {"member": "Hf0.5Zr0.5O2", "note": "A film that we count as having left this phase is 0.12 J/m² lower in r²SCAN+rVV10. Its faces have over 11 μC/cm² of uncancelled charge. Any faces with which it leaves its phase are passed over, so its faces needn't be those that it has at other thicknesses. It may be partway to the tetragonal (P4₂/nmc) phase, whose crystal, turned and evenly strained, fits its middle better than its own does: the atoms are a root-mean-square 0.30 Å off, against 0.33.", "r²SCAN+rVV10": 3.44, "one-shot HSE06": 4.62, "HSE06": 4.43}], "agreement": {"margin": 0.05, "all methods": {"on_each_member's_sign": {"agree": 3, "disagree": 0}, "on_each_pair's_order": {"agree": 3, "disagree": 0}}, "one-shot HSE06 against r²SCAN+rVV10": {"on_each_member's_sign": {"agree": 3, "disagree": 0}, "on_each_pair's_order": {"agree": 3, "disagree": 0}, "mean_difference": 1.11, "mean_absolute_difference_as_percent_of_the_mean_size": 32.5, "mean_absolute_difference_in_changes_between_members_as_percent_of_their_mean_size": 80.8}, "HSE06 against r²SCAN+rVV10": {"on_each_member's_sign": {"agree": 3, "disagree": 0}, "on_each_pair's_order": {"agree": 3, "disagree": 0}, "mean_difference": 0.92, "mean_absolute_difference_as_percent_of_the_mean_size": 27.0, "mean_absolute_difference_in_changes_between_members_as_percent_of_their_mean_size": 80.8}}}, {"quantity": "the vacuum's level beside the polarisation's negative face, over that beside its positive one, in eV", "methods_and_checks": ["Single points, in VASP unless another code is named, on r²SCAN+rVV10 structures that the learned potential PET-MAD searched, at 0 K with static nuclei. One-shot HSE06 is HSE06's energy and levels on r²SCAN+rVV10's orbitals, without self-consistency. It hasn't been checked against measurements. A search with twice the effort, from another seed, found a lower form, by over 0.02 J/m², in 0 of 40 bare films that keep their phase. The largest gain was 0.00 J/m², or 0% of their mean surface energy. The records give the forms so found, but a film with no such start may have missed as much."], "members": [{"member": "HfO2", "note": "A film that we count as having left this phase is 0.20 J/m² lower in r²SCAN+rVV10. Its faces have over 11 μC/cm² of uncancelled charge. Any faces with which it leaves its phase are passed over, so its faces needn't be those that it has at other thicknesses.", "r²SCAN+rVV10": 1.45, "r²SCAN": 1.46, "PBEsol": 1.31, "LDA": 1.3}, {"member": "ZrO2", "note": "A film that we count as having left this phase is 0.12 J/m² lower in r²SCAN+rVV10. Its faces have over 11 μC/cm² of uncancelled charge. Any faces with which it leaves its phase are passed over, so its faces needn't be those that it has at other thicknesses. It may be partway to the tetragonal (P4₂/nmc) phase, whose crystal, turned and evenly strained, fits its middle better than its own does: the atoms are a root-mean-square 0.27 Å off, against 0.38.", "r²SCAN+rVV10": 0.89, "r²SCAN": 0.9, "PBEsol": 0.8, "LDA": 0.8}, {"member": "Hf0.5Zr0.5O2", "note": "A film that we count as having left this phase is 0.12 J/m² lower in r²SCAN+rVV10. Its faces have over 11 μC/cm² of uncancelled charge. Any faces with which it leaves its phase are passed over, so its faces needn't be those that it has at other thicknesses. It may be partway to the tetragonal (P4₂/nmc) phase, whose crystal, turned and evenly strained, fits its middle better than its own does: the atoms are a root-mean-square 0.30 Å off, against 0.33.", "r²SCAN+rVV10": 1.07, "r²SCAN": 1.08, "PBEsol": 0.97, "LDA": 0.97}], "agreement": {"margin": 0.05, "all methods": {"on_each_member's_sign": {"agree": 3, "disagree": 0}, "on_each_pair's_order": {"agree": 3, "disagree": 0}}, "r²SCAN against r²SCAN+rVV10": {"on_each_member's_sign": {"agree": 3, "disagree": 0}, "on_each_pair's_order": {"agree": 3, "disagree": 0}, "mean_difference": 0.01, "mean_absolute_difference_as_percent_of_the_mean_size": 0.9, "mean_absolute_difference_in_changes_between_members_as_percent_of_their_mean_size": 0.0}, "PBEsol against r²SCAN+rVV10": {"on_each_member's_sign": {"agree": 3, "disagree": 0}, "on_each_pair's_order": {"agree": 3, "disagree": 0}, "mean_difference": -0.11, "mean_absolute_difference_as_percent_of_the_mean_size": 9.7, "mean_absolute_difference_in_changes_between_members_as_percent_of_their_mean_size": 8.9}, "LDA against r²SCAN+rVV10": {"on_each_member's_sign": {"agree": 3, "disagree": 0}, "on_each_pair's_order": {"agree": 3, "disagree": 0}, "mean_difference": -0.113, "mean_absolute_difference_as_percent_of_the_mean_size": 10.0, "mean_absolute_difference_in_changes_between_members_as_percent_of_their_mean_size": 10.7}}}, {"quantity": "the polar shift in the film's middle, as a percentage of the crystal's", "methods_and_checks": ["Single points, in VASP unless another code is named, on r²SCAN+rVV10 structures that the learned potential PET-MAD searched, at 0 K with static nuclei. One-shot HSE06 is HSE06's energy and levels on r²SCAN+rVV10's orbitals, without self-consistency. It hasn't been checked against measurements. A search with twice the effort, from another seed, found a lower form, by over 0.02 J/m², in 0 of 40 bare films that keep their phase. The largest gain was 0.00 J/m², or 0% of their mean surface energy. The records give the forms so found, but a film with no such start may have missed as much."], "members": [{"member": "HfO2", "note": "A film that we count as having left this phase is 0.20 J/m² lower in r²SCAN+rVV10. Its faces have over 11 μC/cm² of uncancelled charge. Any faces with which it leaves its phase are passed over, so its faces needn't be those that it has at other thicknesses.", "r²SCAN+rVV10": 41.0}, {"member": "ZrO2", "note": "A film that we count as having left this phase is 0.12 J/m² lower in r²SCAN+rVV10. Its faces have over 11 μC/cm² of uncancelled charge. Any faces with which it leaves its phase are passed over, so its faces needn't be those that it has at other thicknesses. It may be partway to the tetragonal (P4₂/nmc) phase, whose crystal, turned and evenly strained, fits its middle better than its own does: the atoms are a root-mean-square 0.27 Å off, against 0.38.", "r²SCAN+rVV10": 23.0}, {"member": "Hf0.5Zr0.5O2", "note": "A film that we count as having left this phase is 0.12 J/m² lower in r²SCAN+rVV10. Its faces have over 11 μC/cm² of uncancelled charge. Any faces with which it leaves its phase are passed over, so its faces needn't be those that it has at other thicknesses. It may be partway to the tetragonal (P4₂/nmc) phase, whose crystal, turned and evenly strained, fits its middle better than its own does: the atoms are a root-mean-square 0.30 Å off, against 0.33.", "r²SCAN+rVV10": 39.0}]}]}